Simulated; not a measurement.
{"material": "amorphous Si₃₇In₁₂Te₅₁", "family": "infrared chalcogenide glasses", "design": {"base": "Te", "second": "Si", "second_percent": 37, "third": "In", "third_percent": 12, "fourth": null, "fourth_percent": 0}, "nominal_atomic_percent": {"In": 12.0, "Si": 37.0, "Te": 51.0}, "method": "One cell of this glass, which learned potentials quenched from the melt and DFT then relaxed. One cell's values scatter about the glass's. The melts were cooled under a load, which was chosen to bring six trial glasses near their measured densities. So fast a quench leaves more disorder than a real glass has, and the composition may really crystallise or unmix. VASP then calculated the cells in r²SCAN+rVV10 at one k-point, without spin. A cell counts as relaxed if no force is over 0.15 eV/Å. A learned potential proposes how the ions follow a strain or a field, and directions in which it slides are pinned. That can leave one cell's modulus a fifth too high. The moduli are Voigt's averages, an upper bound. Neighbours are counted within 0.4 Å of the sum of their covalent radii but not across four-membered rings, and their means are over the atoms. The mean bond length averages each kind of bond's median. The formation energy is from the elements' crystals and molecules, whose runs had their own cutoff and k-meshes, with no correction. The electrons' responses are plain r²SCAN's. The spectrum is of independent electrons on a finer mesh, with the empty bands raised by HSE06's shift. Tauc's line is fitted where α is 100,000 to 400,000 per cm. The index is at 1550 nm, from that spectrum alone. The index leaves out the defects' absorption, below the Tauc gap or under 0.25 eV in r²SCAN. A nearly gapless cell's index can be a fifth from the others'.", "check_against_measurements": {"summary": "Against measurements on chalcogenide films and glasses, this method's mean error, and its root-mean-square error in a change, were: density 3% low and 4% (32 cases, and 1 with no value); Young's modulus 14% low and 20% (32 cases); index 7% high and 11% (18 cases); dielectric constant κ 4% high and 24% (8 cases, and 2 with no value); Tauc gap 22% low and 29% (27 cases). Over amorphous materials of all sorts, they were 1% high and 2% for 50 bond lengths, and 1% high and 13% for 53 coordination numbers. Between like materials the Tauc gap did no better than predicting no change. There were too few cases to judge dielectric constant κ. No formation energy or thermal conductivity was compared.", "properties": {"density": {"bar": "met", "least_change_taken_as_resolved": "10%"}, "Young's modulus": {"bar": "missed, with an error in a change of 20%, against a bar of 13% and 44% for predicting no change", "least_change_taken_as_resolved": "22%"}, "refractive index": {"bar": "missed, with an error in a change of 11%, against a bar of 3.5% and 22% for predicting no change", "least_change_taken_as_resolved": "13%"}, "mean bond length": {"bar": "missed, with an error in a change of 2.7% among films, against a bar of 2% and 22% for predicting no change", "least_change_taken_as_resolved": "4%"}, "mean coordination number": {"bar": "missed, with an error in a change of 13% (15% among films), against a bar of 10% and 69% for predicting no change", "least_change_taken_as_resolved": "17%"}}, "failed": {"Tauc gap, between like materials": "an error in a change of 29%, against a bar of 9% and 24% for predicting no change"}}, "atoms_in_the_cell": {"In": 12, "Si": 37, "Te": 51}, "density_g_per_cm3": 4.559, "youngs_modulus_gpa": 23.312, "mean_coordination": 2.96, "mean_bond_length_angstrom": 2.592, "formation_energy_ev_per_atom": -0.027, "bulk_modulus_gpa": 16.993, "shear_modulus_gpa": 9.168, "failures": [], "structure_from_the_learned_potential": {"cubic_cell_side_angstrom": 14.784, "positions_angstrom": {"In": [[14.53, 7.085, 7.81], [9.519, 13.65, 12.398], [12.287, 11.042, 12.535], [0.425, 7.199, 2.539], [13.825, 3.013, 9.835], [1.871, 5.438, 11.198], [10.934, 10.765, 6.435], [12.329, 9.04, 8.741], [14.756, 2.022, 13.168], [0.744, 4.087, 5.152], [1.589, 13.768, 9.393], [1.158, 10.196, 7.192]], "Si": [[4.483, 3.473, 3.786], [8.164, 2.943, 5.37], [8.02, 1.439, 14.769], [7.768, 6.236, 0.045], [10.524, 3.316, 2.303], [9.187, 4.725, 13.701], [8.618, 14.752, 3.281], [3.29, 0.086, 4.569], [7.508, 8.86, 9.248], [5.501, 1.123, 11.717], [14.095, 12.779, 5.38], [6.037, 2.008, 1.019], [4.899, 13.727, 3.279], [13.023, 0.829, 6.965], [9.544, 0.965, 5.198], [7.267, 5.507, 2.22], [4.301, 7.005, 3.04], [8.832, 4.377, 3.572], [6.404, 0.699, 2.966], [1.427, 13.886, 5.615], [5.185, 0.667, 14.031], [8.496, 12.553, 4.212], [0.765, 9.812, 14.502], [4.101, 8.927, 9.398], [6.029, 2.098, 4.825], [5.899, 11.932, 10.923], [3.743, 12.95, 1.395], [8.685, 2.588, 12.88], [2.561, 9.967, 10.903], [11.907, 0.957, 4.913], [10.009, 8.069, 12.328], [9.505, 6.256, 6.803], [13.644, 13.015, 0.792], [2.387, 10.287, 1.343], [8.874, 9.709, 11.009], [5.414, 4.13, 1.785], [4.042, 5.819, 1.012]], "Te": [[6.09, 11.734, 4.246], [10.366, 11.666, 10.289], [7.199, 13.809, 14.445], [2.902, 14.577, 14.482], [13.601, 8.92, 0.967], [0.141, 12.024, 13.309], [8.934, 13.648, 6.541], [5.809, 7.211, 10.184], [3.723, 5.507, 5.046], [9.789, 10.54, 3.642], [1.458, 12.382, 2.406], [4.695, 0.856, 6.58], [13.892, 6.702, 4.911], [2.567, 1.991, 3.058], [0.791, 1.203, 6.943], [12.567, 3.105, 3.787], [3.308, 1.59, 10.593], [2.765, 2.98, 12.99], [10.139, 0.904, 1.339], [10.654, 1.421, 11.924], [7.089, 10.481, 12.614], [11.647, 2.468, 8.161], [5.854, 10.808, 8.59], [5.414, 6.868, 13.931], [14.088, 10.273, 5.09], [0.966, 4.482, 8.315], [6.671, 7.741, 3.299], [9.559, 5.76, 11.431], [13.768, 4.526, 12.183], [10.957, 12.351, 14.594], [4.663, 10.774, 0.487], [2.623, 8.876, 3.482], [11.32, 4.672, 0.344], [7.915, 4.379, 7.423], [3.525, 12.205, 11.667], [11.416, 6.221, 8.354], [1.999, 8.338, 12.793], [13.078, 13.176, 7.682], [8.259, 8.508, 6.879], [0.377, 10.696, 9.85], [2.967, 8.039, 7.385], [12.412, 13.597, 3.652], [6.897, 14.21, 10.359], [9.211, 8.359, 14.74], [12.484, 8.314, 11.945], [14.008, 0.817, 0.78], [6.758, 3.253, 11.375], [1.604, 5.35, 0.665], [14.124, 0.389, 10.984], [2.981, 12.278, 6.759], [10.21, 6.317, 4.387]]}}, "structure_relaxed_by_dft": {"cubic_cell_side_angstrom": 14.813, "positions_angstrom": {"In": [[14.64, 7.033, 8.11], [9.38, 13.44, 12.306], [12.306, 11.197, 12.333], [0.418, 7.181, 2.65], [13.902, 3.101, 9.892], [1.978, 5.572, 11.129], [10.813, 10.901, 6.416], [12.415, 9.341, 8.684], [14.717, 2.165, 13.228], [0.642, 4.096, 5.214], [1.547, 13.734, 9.489], [1.215, 10.248, 7.234]], "Si": [[4.508, 3.515, 3.787], [8.192, 3.003, 5.348], [8.019, 1.389, 14.76], [7.806, 6.145, 14.781], [10.579, 3.27, 2.26], [9.241, 4.639, 13.672], [8.638, 0.057, 3.28], [3.295, 0.107, 4.609], [7.497, 8.787, 9.234], [5.434, 1.078, 11.77], [14.135, 12.839, 5.456], [6.049, 2.01, 0.993], [4.921, 13.805, 3.313], [13.042, 0.92, 7.05], [9.578, 1.034, 5.212], [7.321, 5.482, 2.164], [4.323, 7.001, 3.014], [8.897, 4.374, 3.513], [6.416, 0.747, 2.959], [1.454, 13.921, 5.691], [5.133, 0.648, 14.09], [8.508, 12.671, 4.182], [0.734, 9.779, 14.615], [4.072, 8.864, 9.498], [6.059, 2.142, 4.819], [5.909, 11.937, 11.021], [3.734, 13.025, 1.462], [8.719, 2.498, 12.863], [2.585, 9.916, 11.041], [11.941, 1.012, 4.97], [10.096, 7.99, 12.244], [9.431, 6.377, 6.766], [13.556, 12.958, 0.7], [2.366, 10.333, 1.392], [8.926, 9.623, 10.933], [5.448, 4.128, 1.77], [4.057, 5.799, 1.002]], "Te": [[6.124, 11.802, 4.22], [10.304, 11.488, 9.971], [7.102, 13.818, 14.513], [2.85, 14.631, 14.574], [13.612, 8.852, 1.054], [0.165, 12.005, 13.451], [8.909, 13.774, 6.547], [5.783, 7.122, 10.162], [3.708, 5.541, 5.035], [9.843, 10.721, 3.532], [1.503, 12.406, 2.538], [4.717, 0.931, 6.581], [14.038, 6.828, 5.124], [2.575, 2.036, 3.098], [0.795, 1.225, 7.002], [12.665, 3.083, 3.703], [3.225, 1.464, 10.646], [2.723, 3.076, 12.896], [10.14, 0.86, 1.308], [10.663, 1.35, 11.905], [7.214, 10.513, 12.63], [11.753, 2.738, 8.123], [5.819, 10.736, 8.718], [5.447, 6.83, 13.936], [14.142, 10.33, 5.152], [1.177, 4.357, 8.425], [6.713, 7.724, 3.219], [9.675, 5.637, 11.391], [13.896, 4.758, 12.169], [11.067, 12.247, 14.638], [4.642, 10.838, 0.514], [2.654, 8.872, 3.485], [11.399, 4.553, 0.265], [7.864, 4.465, 7.361], [3.53, 12.164, 11.767], [11.283, 6.539, 8.378], [1.986, 8.27, 12.921], [13.053, 13.237, 7.736], [8.076, 8.567, 6.795], [0.38, 10.57, 9.926], [2.946, 8.024, 7.443], [12.494, 13.7, 3.722], [6.785, 14.236, 10.339], [9.301, 8.218, 14.681], [12.559, 8.382, 11.931], [14.063, 0.72, 0.718], [6.713, 3.216, 11.472], [1.611, 5.315, 0.765], [14.165, 0.498, 11.03], [3.04, 12.31, 6.827], [10.301, 6.268, 4.394]]}}, "run_times": ["melt and quench on a learned NEP in LAMMPS, and an anneal on PET-MAD-S 1.6, 6 runs (100 atoms): 876 to 1,242 s each on 4 vCPUs (AMD EPYC, Intel Xeon).", "r²SCAN+rVV10 relaxation in VASP, 6 runs (100 atoms): 596 to 2,124 s each on 16 vCPUs (AMD EPYC, Intel Xeon).", "r²SCAN response to a field in VASP, 4 runs (100 atoms): 1,727 to 4,227 s each on 16 vCPUs (AMD EPYC, Intel Xeon).", "r²SCAN+rVV10 force constants in VASP, 4 runs (100 atoms): 469 to 730 s each on 16 vCPUs (AMD EPYC, Intel Xeon).", "r²SCAN+rVV10 elastic constants in VASP, 6 runs (100 atoms): 779 to 1,637 s each on 16 vCPUs (AMD EPYC, Intel Xeon).", "HSE06 levels in VASP, 4 runs (100 atoms): 130 to 316 s each on 16 vCPUs (AMD EPYC, Intel Xeon).", "r²SCAN optical spectrum in VASP, 4 runs (100 atoms): 550 to 737 s each on 16 vCPUs (AMD EPYC, Intel Xeon)."]}